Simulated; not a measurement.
{"formula": "Ca3Ir(CN)3", "space_group": "P6_3/m", "property": "large polarons", "method": {"name": "r²SCAN, by Fröhlich's model and Feynman's solution of it, from the band masses, the Born charges and the vibrations at Γ", "program": "dft", "known_error": "In our tests on six simple semiconductors and halides, the electrons' coupling lay within 20% of the value that follows from measurements in five (listed by Devreese, arXiv:cond-mat/0004497) and was half of it in CuCl (whose measured phonon we took from memory), and holes, edges of d or f bands and compounds of Pb, Bi or Po weren't tested."}, "notes": ["Spin–orbit coupling is left out. Where an edge is made of the levels of Ir, other than s levels, it can change that carrier's mass severalfold, and the other values change with the mass.", "Masses are in electron masses, at the polar phonons' energy from each band edge, and α is the Fröhlich coupling. The model leaves out short-range forces, which can trap a carrier whatever its α.", "Here k is in the reciprocal vectors of the cell that is given."], "caution": "Some of these results are doubtful; see the notes after them.", "values": {"electron_frohlich_coupling": 1.65, "electron_polaron_binding_meV": 75, "electron_polaron_mass_m_e": 0.98, "hole_frohlich_coupling": 2.98, "hole_polaron_binding_meV": 140, "hole_polaron_mass_m_e": 5.5, "mean_longitudinal_polar_phonon_meV": 45}, "structure": {"cell": {"a": 8.564, "c": 5.067}, "sites": [["Ca", "6h", 0.3566, 0.0626, 0.25], ["Ir", "2c", "1/3", "2/3", 0.25], ["C", "6h", 0.1353, 0.7044, 0.25], ["N", "6h", 0.0185, 0.748, 0.25]], "relaxed_in": "r²SCAN", "starting_structure": "a guess, made by putting other elements into a known structure and scaling its cell"}, "ground_state": {"method": "r²SCAN", "program": "dft", "energy_above_hull_meV_per_atom": 13, "magnetic_order": "none"}, "notes_on_the_results": {"notes": ["ε∞ is 5.45 and ε₀ is 12.5, and 1/ε∞ − 1/ε₀, as a mean over directions, is 0.104. The longitudinal polar modes that screen most lie between 22 and 75 meV. One mean stands for them only roughly.", "Electrons, at Γ: the conductivity mass is 0.71, and α uses ⟨√m⟩² = 0.74. Summed over the polar modes, α is 1.65, and with a mean phonon of 45 meV the length √(ħ/2mω) is 10.7 Å. The polaron is bound by 75.4 meV, and its mass is 0.98.", "Holes, at a point near k = (0.32, 0.32, 0.24): the conductivity mass is 2.9, and α uses ⟨√m⟩² = 2.5, over 2 bands. Summed over the polar modes, α is 2.98, and with a mean phonon of 45 meV the length √(ħ/2mω) is 5.8 Å. The polaron is bound by 140 meV, and its mass is 5.5. The bands' mixing, which is left out, would make the polaron heavier. So heavy a carrier, with so short a length, may really be a small polaron, which this model doesn't describe.", "Each band within 0.12 eV of an edge is calculated out to 0.4 Å⁻¹ from it, and interpolated smoothly between the calculated directions. The conductivity mass is from the carriers' mean squared speed in those bands, by Boltzmann's weights. Their kT is set to two fifths of the phonons' energy, so that a parabolic band's current would be carried at that energy.", "For the coupling and the range of masses, a band is taken as a parabola in each direction, which understates α and the polaron's mass where it flattens further out. Where it doesn't reach the phonons' energy, the parabola is fitted where it comes nearest to that, and is rough. In the coupling, a split-off band counts by its Boltzmann factor at 300 K, or is left out if it's over 0.04 eV away and flat in some direction. A polaron's mass is the conductivity mass times the factor that Feynman's whole solution gives for the ellipsoid that best fits its band.", "With so narrow a calculated gap, ε∞ and a light band's mass can be far off, and the polarons' values with them.", "The remaining notes are on the crystal's structure and ground state.", "At its size, the gap in r²SCAN is typically 20 to 40% too narrow, by our tests, and can be under half the real one."]}, "run_times": {"this_property": ["r²SCAN DFPT Γ-point phonons, permittivity and Born charges with their ground state (20 atoms, 96 k-points, further k-points of its own for the field's response): 54 s on 16 vCPUs (Intel Xeon).", "r²SCAN single point with band energies, 2 runs (20 atoms, 96 k-points): 15 s (bands at 49 k-points) and 20 s (bands at 393 k-points) on 16 vCPUs.", "r²SCAN single point with band energies (20 atoms, 96 k-points, bands at 1 k-point): 18 s on 4 vCPUs (Intel Xeon).", "Together these used 25 vCPU-minutes."]}}